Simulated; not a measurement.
{"formula": "Fe2Pd3Cu", "space_group": "P4/mmm", "property": "optical response and colour of a metal", "method": {"name": "r²SCAN", "program": "dft", "known_error": "In our tests on 21 metals, its reflectance near 633 nm missed the measured one by 4 percentage points in the median, but by 19 to 28 in copper, TiN and AuAl₂, and in an earlier test by 38 in VN."}, "notes": ["The spectrum is that of independent particles, without local fields or spin–orbit coupling. The free electrons' damping isn't calculated, but taken as 0.1 eV. The transitions between bands are smeared by 0.1 eV, and their lifetimes, which would smooth peaks and dips, are left out.", "A reflectance is a flat surface's at normal incidence, and the colour is that of its mirror reflection in daylight. They and ε are means over polarisations. The film is free-standing and has that mean ε, and the sunlight is AM1.5G. The sphere is far smaller than the wavelength, and a value for a range is a mean over photon energy.", "These are the figures of the magnetic order that is given, and can change much with that order. The plasma energy and colour can be far off if the moments are false.", "The lowest plasmon is taken as the first energy at which ε₁ rises through zero with an ε₂ under 2, or under 5 if that zero is sharp.", "The remaining notes are on the crystal's structure and ground state.", "r²SCAN puts the magnetic metals Cr, Fe and Co too low in energy beside many of their compounds, so one that has been made can seem unstable, most of all where that element is among its competing phases.", "r²SCAN can give a metal moments that are too large, or that the real one lacks, and can choose the wrong order."], "values": {"unscreened_plasma_energy_of_free_electrons_eV": 6.34, "least_unscreened_plasma_energy_over_polarisations_eV": 6.06, "polarisation_of_plasmon_and_onset": "none, as they are those of the mean ε", "lowest_plasmon_eV": null, "interband_onset_eV": null, "reflectance_percent": {"450 nm": 60, "550 nm": 60, "633 nm": 63, "650 nm": 62}, "permittivity_at_633_nm": {"ε1": -7.0, "ε2": 25}, "interband_ε2": {"0.5 eV": 36, "0.75 eV": 28, "1 eV": 26, "1.25 eV": 25, "1.5 eV": 24, "2 eV": 24, "3 eV": 13, "5 eV": 5.6}, "plasmonic_quality_−ε1/ε2_at_633_nm": 0.28, "colour_CIELAB": {"L*": 82, "a*": 1, "b*": 1, "C*": 1}, "sunlight_absorbed_by_an_opaque_piece_percent": 34, "daylight_through_a_10_nm_film_percent": 20, "width_of_hyperbolic_range_eV": 0.0, "absorption_of_a_small_sphere_in_water_um2_per_um3": {"400 to 700 nm": 15, "700 to 1350 nm": 5.0}, "mean_interband_ε2_from_800_to_2500_nm": 27}, "structure": {"cell": {"a": 2.739, "c": 10.857}, "sites": [["Fe", "2g", 0, 0, 0.1698], ["Pd", "1c", 0.5, 0.5, 0], ["Pd", "2h", 0.5, 0.5, 0.3355], ["Cu", "1b", 0, 0, 0.5]], "relaxed_in": "r²SCAN", "starting_structure": "a calculated one from the Alexandria database"}, "ground_state": {"method": "r²SCAN", "program": "dft", "energy_above_hull_meV_per_atom": 28, "magnetic_order": "ferromagnetic"}, "notes_on_the_results": {"notes": ["The free electrons' plasma energy is 6.34 eV (6.5 across c and 6.1 along c). The mean ε₁ first rises through zero at 8.48 eV, but with an ε₂ of 2.2 that is too damped to count as a plasmon. With such a loss a zero counts only if its width is under a fifth of its energy, and this one's width is 4.38 eV. The mean ε has no plasmon up to 24 eV.", "The mean ε₂ of the transitions between bands is already over 1 at 0.3 eV, the lowest energy that is looked at, so no onset is given.", "At 633 nm, depending on the polarisation, it reflects 64% across c and 59% along c, a contrast of 5 points.", "The absorption of a small sphere of it in water has no strong, clear peak between 0.5 and 5 eV, but rises to 95 μm² per μm³ by 5 eV. The sphere's plasmon needs ε₁ near −3.5 and a small ε₂."]}, "run_times": {"this_property": ["r²SCAN single point with independent-particle optics (6 atoms, 1,296 k-points, 324-point k-mesh for the optics, 110 bands, k·p interpolation between the k-points, spin-polarised): 2.0 min on 4 vCPUs (AMD EPYC)."]}}